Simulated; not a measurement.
{"formula": "Mn2Fe", "space_group": "I4/mmm", "property": "plasma frequency and Fermi velocity", "method": {"name": "r²SCAN", "program": "The DFT code and BoltzTraP2 26.3.1", "known_error": "In our tests on 28 metals, its plasma frequencies missed the measured ones by 13% in the median and were mostly too high, most of all in the magnets Fe and FeSn, at 1.7 and 2.6 times the measured."}, "notes": ["BoltzTraP2 interpolated the bands from 2970 irreducible k-points. The sums over the Fermi surface are at 300 K, without spin–orbit coupling. The plasma frequency is Drude's, unscreened. All electrons are taken to have one mean free path λ, which isn't calculated. Correlations that make electrons heavier are left out.", "These are the figures of the magnetic order that is given, and can change much with that order.", "The remaining notes are on the crystal's structure and ground state.", "r²SCAN puts the magnetic metals Cr, Fe and Co too low in energy beside many of their compounds, so one that has been made can seem unstable, most of all where that element is among its competing phases.", "r²SCAN can give a metal moments that are too large, or that the real one lacks, and can choose the wrong order.", "r²SCAN's large moments on Mn made several metals' volumes over 5% too large in our tests."], "caution": "The crystal's structure or ground state is in some doubt; see the notes after the results.", "structure": {"cell": {"a": 2.974, "c": 8.809}, "sites": [["Mn", "4e", 0, 0, 0.3323], ["Fe", "2a", 0, 0, 0]], "relaxed_in": "r²SCAN", "starting_structure": "a calculated one from the Alexandria database"}, "values": {"plasma_frequency_eV": 3.25, "rms_fermi_velocity_1e5_m_per_s": 2.67, "resistivity_times_mean_free_path_1e-16_ohm_m2": 13.0, "lowest_plasma_frequency_eV": 0.77, "highest_plasma_frequency_eV": 3.95, "resistivity_times_mean_free_path_along_best_axis_1e-16_ohm_m2": 8.91, "resistivity_times_mean_free_path_along_worst_axis_1e-16_ohm_m2": 188}, "ground_state": {"method": "r²SCAN", "program": "dft", "energy_above_hull_meV_per_atom": 50, "magnetic_order": "antiferromagnetic"}, "notes_on_the_results": {"notes": ["The plasma frequency is 3.95 eV in the ab plane and 0.77 along c, with a root mean square of 3.25.", "The resistivity times λ is 8.91 × 10⁻¹⁶ Ω m² in the ab plane and 188 along c, with a harmonic mean of 13.0.", "The remaining notes are on the crystal's structure and ground state.", "The crystal's relaxation moved far from the starting structure.", "The crystal's relaxation began in space group C2/m with 6 atoms in the primitive cell, and ended within 0.03 Å of the higher symmetry of space group I4/mmm."]}, "run_times": {"this_property": ["r²SCAN single point with band energies, 11 runs (6 atoms, 1,056 k-points, spin-polarised): from 10 s (bands at 180 k-points) to 18 s (bands at 320 k-points) on 16 vCPUs (AMD EPYC), summing to 2.6 min.", "BoltzTraP2, band interpolation and Boltzmann transport, 4 runs (6 atoms): from 6 s (12 bands, 180 irreducible k-points) to 50 s (14 bands, 2,970 irreducible k-points) on 4 vCPUs (Intel Xeon), summing to 71 s.", "Together these used 47 vCPU-minutes."]}}